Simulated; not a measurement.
{"formula": "AgTi(SO4)2", "space_group": "C2/m", "property": "magnetic ordering temperature, exchange couplings and magnons", "method": {"name": "r²SCAN+U (U = 1.4 eV on Ti) fit to collinear orders' energies, with a classical Monte Carlo", "program": "The DFT code and UppASD 6.0.2", "known_error": "On oxides and fluorides with a U it was mostly too low, and came within a quarter of the measured ordering temperature for 7 of 9 in our first test but only 1 of 11 in a second, where it gave 0.1 to 2 times the measured one, and it was far too high for a ferromagnetic iodide."}, "notes": ["These values belong to the calculated collinear order, which may well not be the real one, and another order would have others.", "The couplings are from the energies of collinear orders, with the relaxed crystal held. 10 runs were made, in cells of up to 24 atoms. The k-meshes have 30 to 36 points.", "They are fitted to E = −Σ J e·e over pairs of unit vectors, so a positive J favours parallel spins. There are 5 couplings, out to 9.0 Å, which take in those of longer bonds. The fit has no separate term for 3 bonds within that reach, the shortest at 8.23 Å, so their couplings are either missing or taken in by others. They have as many terms as there are energies, so nothing tests the fit.", "The model leaves out anisotropy, which can hold a collinear order against a small gain.", "The Curie–Weiss temperature is much rougher than an ordering temperature, and can have the wrong sign where couplings compete.", "A coupling's neighbours are the number of such pairs that an atom of its first site has, on average.", "With the same couplings, quantum spins S would have mean-field and Curie–Weiss temperatures (S + 1)/S times as large as these classical ones.", "With a U the couplings and magnons may still be too strong. Classical spins order too low, which can hide that in the temperature.", "The remaining notes are on the crystal's structure and ground state.", "r²SCAN+U can choose the wrong magnetic order, or give one to a crystal that really has none.", "A U can give moments to a compound with one d electron that really has none, as it does the metal SrVO₃, and VO₂, whose ions really pair."], "caution": "Some of these results are doubtful; see the notes after them.", "values": {"neel_temperature_K": null, "mean_field_temperature_K": null, "curie_weiss_temperature_K": -1.3, "model_keeps_the_order": false, "magnon_bandwidth_meV": null, "mean_spins_with_what_they_induce_μB": {"Ti": 1.0}, "chief_couplings": [{"pair": "Ti–Ti", "distance_Å": 4.89, "neighbours": 4, "spins": "half opposed", "J_meV": 0.18}, {"pair": "Ti–Ti", "distance_Å": 5.3, "neighbours": 2, "spins": "opposed", "J_meV": -0.54}, {"pair": "Ti–Ti", "distance_Å": 7.24, "neighbours": 2, "spins": "parallel", "J_meV": 0.0}, {"pair": "Ti–Ti", "distance_Å": 8.72, "neighbours": 4, "spins": "half opposed", "J_meV": 0.0}, {"pair": "Ti–Ti", "distance_Å": 8.97, "neighbours": 4, "spins": "opposed", "J_meV": 0.0}]}, "structure": {"cell": {"a": 8.233, "b": 5.297, "c": 7.236, "beta": 90.23}, "sites": [["Ag", "2a", 0, 0, 0], ["Ti", "2c", 0, 0, 0.5], ["S", "4i", 0.3528, 0, 0.2815], ["O", "4i", 0.2378, 0, 0.4388], ["O", "4i", 0.2749, 0, 0.1025], ["O", "8j", 0.0413, 0.2718, 0.6989]], "relaxed_in": "r²SCAN+U (U = 1.4 eV on Ti)", "starting_structure": "a calculated one from the Alexandria database"}, "ground_state": {"method": "r²SCAN+U", "program": "dft", "energy_above_hull_meV_per_atom": 16, "magnetic_order": "antiferromagnetic"}, "notes_on_the_results": {"notes": ["All of one atom's couplings add up to: Ti +1.08 meV. In such a sum each counts as positive where it favours this order. In the model, parallel spins lie 0.72 meV per spin above this order, with the structure held.", "Cooled in UppASD, the model ends in a spiral or canted state, 0.03 meV per spin below this order. That gain is 5.3% of the cooled state's energy. In that state the Ti–Ti pairs at 4.89 Å that are opposed in this order have a mean cosine of +0.17, and the Ti–Ti pairs at 4.89 Å that are parallel in this order have a mean cosine of +0.17.", "In a classical Monte Carlo (UppASD) the cooled state orders at 0.93 K, against 4.4 K in mean field. Since that state isn't the collinear order that was calculated, neither of its temperatures is given as a value. In one direction its order has next to no stiffness, since its layers or chains are hardly coupled or since couplings cancel, and a lone layer or chain of such spins never quite orders. So the Monte Carlo's figure is only an estimate: the temperature at which the order spreads across the finite sample that was simulated, or across one of its layers. Whether and where the real crystal orders would depend on its anisotropy and on quantum fluctuations, which are left out."]}, "run_times": {"this_property": ["r²SCAN+U single point, 8 runs (24 atoms, spin-polarised): from 9 s (32 k-points) to 16 s (36 k-points) on 16 vCPUs (AMD EPYC), summing to 1.8 min.", "r²SCAN+U single point, 2 runs (24 atoms, 30 k-points, spin-polarised): 28 to 41 s each on 4 vCPUs (AMD EPYC).", "UppASD, classical Heisenberg Monte Carlo temperature scan with the model's ground state (2 spins and 16 couplings per cell, supercells of some thousands of spins): 39 s on 16 vCPUs (AMD EPYC).", "Together these used 44 vCPU-minutes."]}}